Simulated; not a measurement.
{"formula": "C12H19N5O2", "space_group": "P-1", "property": "Bader charges", "method": {"name": "r²SCAN+rVV10, with Bader's analysis of the density", "program": "our DFT code", "known_error": "In our tests on over 100 crystals, our DFT code's and VASP's mean charges of an element differed by 0.01 e in the median, and by about 0.3 e at most, in perchlorates, where our DFT code's match a calculation with all the electrons."}, "notes": ["Sites are numbered by element in the order of the structure's list, and are given only where an element's atoms differ by 0.05 e or more.", "A Bader charge is not an oxidation state: in a salt it's usually smaller, and in an alloy it also counts how the atoms share the space.", "Our own script averages the atoms' charges, and gives any maximum of the density on a bond between two like atoms of a non-metal or metalloid to those atoms.", "The remaining notes are on the crystal's structure and ground state.", "In a crystal of molecules, the gap in r²SCAN+rVV10 was typically 35 to 45% narrower than by G₀W₀ in our tests."], "values": {"mean_charges_e": {"C": 0.54, "H": 0.06, "O": -1.2, "N": -1.05}, "charges_of_unlike_sites_e": {"C1": 0.51, "C2": 0.35, "C3": 0.48, "C4": 0.43, "C5": 1.1, "C6": 0.47, "C7": 0.32, "C8": 1.39, "C9": 0.37, "C10": 0.34, "C11": 0.36, "C12": 0.36, "H1": 0.05, "H2": 0.03, "H3": 0.01, "H4": 0.03, "H5": 0.06, "H6": -0.01, "H7": 0.04, "H8": 0.02, "H9": 0.02, "H10": 0.03, "H11": 0.52, "H12": 0.07, "H13": 0.06, "H14": 0.05, "H15": 0.02, "H16": 0.01, "H17": 0.07, "H18": 0.02, "H19": 0.05, "O1": -1.13, "O2": -1.27, "N1": -0.78, "N2": -1.16, "N3": -0.87, "N4": -1.24, "N5": -1.2}, "mean_basin_volumes_Å3": {"C": 7.6, "H": 6.1, "O": 14.6, "N": 11.6}}, "structure": {"cell": {"a": 7.691, "b": 9.332, "c": 9.577, "alpha": 102.98, "beta": 110.28, "gamma": 102.93}, "sites": [["C", "2i", 0.0313, 0.3401, 0.0426], ["C", "2i", 0.0527, 0.2001, 0.0927], ["C", "2i", 0.0912, 0.9927, 0.7225], ["C", "2i", 0.0946, 0.1074, 0.3126], ["C", "2i", 0.102, 0.1433, 0.7017], ["C", "2i", 0.2497, 0.5104, 0.2937], ["C", "2i", 0.2604, 0.7975, 0.7343], ["C", "2i", 0.2649, 0.0676, 0.3906], ["C", "2i", 0.2864, 0.3768, 0.3511], ["C", "2i", 0.2869, 0.4123, 0.7641], ["C", "2i", 0.4411, 0.2375, 0.8786], ["C", "2i", 0.4495, 0.0755, 0.8262], ["H", "2i", 0.0002, 0.315, 0.9178], ["H", "2i", 0.0875, 0.8952, 0.9695], ["H", "2i", 0.0903, 0.6283, 0.9392], ["H", "2i", 0.1272, 0.5397, 0.3128], ["H", "2i", 0.1539, 0.7333, 0.6126], ["H", "2i", 0.1619, 0.1602, 0.059], ["H", "2i", 0.1901, 0.4154, 0.6514], ["H", "2i", 0.2259, 0.7353, 0.8101], ["H", "2i", 0.2368, 0.4604, 0.8531], ["H", "2i", 0.3186, 0.4062, 0.4763], ["H", "2i", 0.3491, 0.8958, 0.469], ["H", "2i", 0.3802, 0.6142, 0.3551], ["H", "2i", 0.4062, 0.8026, 0.7409], ["H", "2i", 0.4373, 0.4836, 0.7975], ["H", "2i", 0.4158, 0.3571, 0.3372], ["H", "2i", 0.4198, 0.2607, 0.9886], ["H", "2i", 0.4214, 0.6775, 0.0997], ["H", "2i", 0.4398, 0.9433, 0.0776], ["H", "2i", 0.4924, 0.0613, 0.7275], ["O", "2i", 0.2065, 0.4701, 0.1292], ["O", "2i", 0.4399, 0.1498, 0.4335], ["N", "2i", 0.0531, 0.8188, 0.3631], ["N", "2i", 0.112, 0.2386, 0.2626], ["N", "2i", 0.2291, 0.9284, 0.4165], ["N", "2i", 0.2606, 0.9581, 0.7805], ["N", "2i", 0.2834, 0.2539, 0.7521]], "relaxed_in": "r²SCAN+rVV10", "starting_structure": "a measured one from the Crystallography Open Database"}, "ground_state": {"method": "r²SCAN+rVV10", "program": "our DFT code", "energy_above_hull_meV_per_atom": 214, "magnetic_order": "none"}, "notes_on_the_results": {"notes": ["The remaining notes are on the crystal's structure and ground state.", "Its volume ends 7% smaller than in the measured structure from which it began. The calculation leaves out thermal and zero-point expansion."]}, "run_times": {"this_property": ["Our DFT code, r²SCAN+rVV10 single point with Bader charges (76 atoms, 80 k-points): 41 s on 16 vCPUs (AMD EPYC)."]}}